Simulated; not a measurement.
{"formula": "Ti4Pd2Zn", "space_group": "R-3m", "property": "altermagnetism and spin splitting", "method": {"name": "r²SCAN", "program": "dft", "known_error": "Its classing of a given order agreed with a second analysis for all 137 antiferromagnets in our tests, so it is as sure as the calculated order and structure."}, "notes": ["The remaining notes are on the crystal's structure and ground state.", "r²SCAN can give a metal moments that are too large, or that the real one lacks, and can choose the wrong order."], "values": {"is_altermagnet": false, "largest_spin_moment_within_a_sphere_μB": 0.87}, "structure": {"cell": {"a": 4.407, "c": 19.407}, "sites": [["Ti", "6c", 0, 0, 0.1438], ["Ti", "6c", 0, 0, 0.4256], ["Pd", "6c", 0, 0, 0.2836], ["Zn", "3a", 0, 0, 0]], "relaxed_in": "r²SCAN", "starting_structure": "a calculated one from the Alexandria database"}, "ground_state": {"method": "r²SCAN", "program": "dft", "energy_above_hull_meV_per_atom": 54, "magnetic_order": "antiferromagnetic"}, "notes_on_the_results": {"notes": ["In the calculated order, spins are parallel out to 5.17 Å, and opposed in all of the Ti1–Ti1 pairs at 5.58 Å and in none at 6.79 Å. That leaves out the Ti atoms with smaller moments. An element's sites are numbered as they come in the structure. The real crystal's pattern can be another.", "It isn't an altermagnet, since a translation takes one spin's atoms to the other's, which makes the two spins' bands the same at every k-point. None of the orders that were searched is one."]}}